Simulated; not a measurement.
{"formula": "C10H24BrN2NaO5", "space_group": "C2", "property": "Pockels effect", "method": {"name": "r²SCAN perturbation theory for χ⁽²⁾, the Raman tensors and the Born charges, and r²SCAN+rVV10 finite displacements for the vibrations at Γ, in a clamped cell at 0 K and at low optical frequency", "program": "The DFT code, with our own scripts for combining those by Veithen, Gonze and Ghosez's formula", "known_error": "The error of these figures isn't known, since our tests against measurement counted no such run."}, "notes": ["The groups that contain hydrogen are held in one orientation here. In a real crystal such groups often turn or are disordered, which can average their share of the effect away.", "The remaining notes are on the crystal's structure and ground state.", "The gap in r²SCAN+rVV10 is typically 20 to 30% too narrow, by our tests."], "caution": "Some of these results are doubtful; see the notes after them.", "structure": {"cell": {"a": 8.939, "b": 6.441, "c": 12.957, "beta": 104.75}, "sites": [["Na", "2a", 0, 0.0001, 0], ["C", "4c", 0.0826, 0.5277, 0.3559], ["C", "4c", 0.0776, 0.7439, 0.7795], ["C", "4c", 0.115, 0.3606, 0.7835], ["C", "4c", 0.1886, 0.5663, 0.6459], ["C", "4c", 0.226, 0.7986, 0.8641], ["O", "2a", 0, 0.6392, 0], ["O", "4c", 0.1549, 0.1922, 0.1282], ["O", "4c", 0.2119, 0.9559, 0.9181], ["N", "4c", 0.0776, 0.5498, 0.7147], ["H", "4c", -0.0138, 0.7247, 0.8205], ["H", "4c", 0.0339, 0.3483, 0.833], ["H", "4c", 0.0477, 0.871, 0.7219], ["H", "4c", 0.092, 0.5506, 0.0206], ["H", "4c", 0.1025, 0.2277, 0.73], ["H", "4c", 0.0858, 0.3892, 0.4048], ["H", "4c", 0.1092, 0.6662, 0.4054], ["H", "4c", 0.1627, 0.5126, 0.3056], ["H", "4c", 0.1776, 0.4252, 0.5982], ["H", "4c", 0.1572, 0.7022, 0.5948], ["H", "4c", 0.2325, 0.3742, 0.8324], ["H", "4c", 0.1957, 0.0818, 0.3022], ["Br", "2b", 0, 0.046, 0.5]], "relaxed_in": "r²SCAN+rVV10", "starting_structure": "a measured one from the Crystallography Open Database"}, "values": {"largest_r_pm_per_V": null, "largest_n3r_pm_per_V": null, "largest_n3r_over_the_permittivity_along_the_field_pm_per_V": null}, "ground_state": {"method": "r²SCAN+rVV10", "program": "dft", "energy_above_hull_meV_per_atom": 121, "magnetic_order": "none"}, "notes_on_the_results": {"notes": ["This run failed a check, so its figures are only in these notes, as calculated, and aren't given as values. The polar vibrations' springs are so weak, above all that of the one at 52 cm⁻¹, that an error of 0.06 eV/Å² in the force constants could change the result by more than a quarter. That vibration's kinetic energy is 47% C, 32% O and 11% H.", "The electrons' response keeps r²SCAN's own gap, which is about 5.6 eV on its k-mesh, though a mesh can miss the band edges. The cell is clamped, as above its acoustic resonances, so the part that a piezoelectric strain adds is left out.", "r in pm/V, with its electrons' and its ions' parts in brackets, and x along a, y along b and z normal to both: r₁₂ = +1.12 (+0.24, +0.87), r₆₁ = +0.82 (+0.24, +0.58), r₄₃ = −0.69 (−0.16, −0.53), r₃₂ = −0.65 (−0.16, −0.49), r₆₃ = −0.40 (+0.04, −0.44), r₄₁ = +0.39 (+0.03, +0.37), and the other independent entries are smaller.", "The largest coefficient for any polarisation of the light and direction of the field is 1.23 pm/V, for light polarised at θ = 82° from z and φ = 39° from x, and a field at θ = 65° from z and φ = −140° from x. The clamped permittivity along that field is 4.08.", "Of that coefficient, taken as positive, the electrons give +0.23 pm/V and the ions +1.00. The ions' largest part comes from the vibration at 204 cm⁻¹ (+0.28 pm/V, with its kinetic energy 37% on O, 30% on C, 18% on H and 13% on Na). With the force constants stiffer by an assumed error of 0.06 eV/Å², the largest r would be about 1.07 pm/V. With them as much softer, it could change far more.", "The electrons' refractive index n at low frequency is 1.558 for light polarised at θ = 52° from z and φ = 180° from x; 1.592 at θ = 38° from z and φ = 0° from x; 1.599 along b (x lies along a, and z is normal to a and b). A field E changes the refractive index n by −n³rE/2.", "The product n³r reaches 4.91 pm/V, for about the same light and field as r.", "The ratio of n³r to the clamped permittivity along the field reaches 1.20 pm/V, for about the same light and field as r.", "The remaining notes are on the crystal's structure and ground state.", "Its volume ends 6% smaller than in the measured structure from which it began. The calculation leaves out thermal and zero-point expansion."]}, "run_times": {"this_property": ["r²SCAN DFPT Raman tensors and χ⁽²⁾ with their ground state (43 atoms, 18 k-points, further k-points of its own for the field's response): 77 s on 16 vCPUs (AMD EPYC).", "r²SCAN+rVV10 finite-difference Γ-point phonons with their ground state (43 atoms, 30 k-points): 9.1 min on 16 vCPUs (AMD EPYC).", "r²SCAN DFPT permittivity and Born charges with their ground state (43 atoms, 30 k-points, further k-points of its own for the field's response): 17 s on 16 vCPUs (AMD EPYC).", "Together these used 2.8 vCPU-hours."]}}